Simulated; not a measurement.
{"formula": "NaBaPdH3", "space_group": "P6_3/mmc", "property": "dielectric response", "method": {"name": "r²SCAN perturbation theory, at 0 K", "program": "dft", "known_error": "In our tests against measurements, in r²SCAN, electronic permittivities over 5, in transition metals' compounds, were typically 16% too high (12 crystals), and static ones under 20 in those compounds were 13% off (10, mostly measured at room temperature)."}, "notes": ["The indices and the reflectance, at normal incidence, hold well below the gap and above the vibrations, and the polarisability is by Clausius and Mossotti's relation. A single permittivity is a mean over directions, and the single index and the reflectance follow from the mean electronic permittivity. The principal indices are listed lowest first, and the birefringence is their spread.", "Tensors have x along a and y in the plane of a and b, and a Born tensor is that of the atom at its site's listed position, with a row for each direction of the field.", "The listed frequencies are harmonic, at Γ and transverse, with each degenerate set given once. Stability away from Γ wasn't calculated.", "The remaining notes are on the crystal's structure and ground state.", "The gap in r²SCAN is typically 20 to 30% too narrow, by our tests."], "values": {"static_permittivity": 14.2, "electronic_permittivity": 5.51, "ionic_permittivity": 8.7, "refractive_index": 2.35, "principal_refractive_indices": [2.267, 2.267, 2.501], "birefringence": 0.234, "reflectance_below_the_gap": 0.162, "electronic_polarisability_Å3_per_formula_unit": 13.8, "static_permittivity_tensor": [[12.8, 0, 0], [0, 12.8, 0], [0, 0, 17.0]], "electronic_permittivity_tensor": [[5.14, 0, 0], [0, 5.14, 0], [0, 0, 6.25]], "born_charges_e": [{"site": "Na", "mean": 1.1, "tensor": [[1.18, 0, 0], [0, 1.18, 0], [0, 0, 0.94]]}, {"site": "Ba", "mean": 2.18, "tensor": [[1.78, 0, 0], [0, 1.78, 0], [0, 0, 2.98]]}, {"site": "Pd", "mean": -1.36, "tensor": [[-0.84, 0, 0], [0, -0.84, 0], [0, 0, -2.4]]}, {"site": "H", "mean": -0.64, "tensor": [[-0.66, 0, 0], [0, -0.75, 0], [0, 0, -0.5]]}], "infrared_active_frequencies_cm-1": [84, 93, 122, 157, 279, 598, 1399], "permittivity_that_each_adds": [3.08, 1.24, 0.13, 0.0, 3.77, 0.37, 0.12], "other_optical_frequencies_cm-1": [61, 76, 96, 97, 113, 247, 303, 317, 338, 446, 498, 677, 1397, 1550, 1564], "highest_polar_longitudinal_frequency_cm-1": 1424}, "structure": {"cell": {"a": 6.066, "c": 6.055}, "sites": [["Na", "2a", 0, 0, 0], ["Ba", "2c", "1/3", "2/3", 0.25], ["Pd", "2d", "1/3", "2/3", 0.75], ["H", "6h", 0.8312, 0.6624, 0.25]], "relaxed_in": "r²SCAN", "starting_structure": "a measured one from the Crystallography Open Database"}, "ground_state": {"method": "r²SCAN", "program": "dft", "energy_above_hull_meV_per_atom": 0, "magnetic_order": "none"}, "notes_on_the_results": {"notes": ["Of the 8.70 that the ions add to the mean permittivity, 3.77 comes from the vibration at 279 cm⁻¹ (kinetic energy 95% H), 3.08 from that at 84 cm⁻¹ (50% Pd and 48% Ba) and 1.24 from that at 93 cm⁻¹ (59% Pd and 38% Ba). The polar vibrations' mean frequency, weighted by what each adds and taken over inverse squares, is 116 cm⁻¹.", "The lowest optical vibration's kinetic energy is 69% Pd and 31% Ba, and the highest one's 100% H.", "The structure's symmetry forbids piezoelectricity."]}, "run_times": {"this_property": ["r²SCAN DFPT Γ-point phonons, permittivity and Born charges with their ground state (12 atoms, 5×5×5 k-mesh, further k-points of its own for the field's response): 29 s on 16 vCPUs (Intel Xeon).", "r²SCAN DFPT Γ-point phonons with their ground state (12 atoms, 7×7×7 k-mesh): 37 s on 16 vCPUs (Intel Xeon).", "Together these used 18 vCPU-minutes."]}}